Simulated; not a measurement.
{"formula": "Na3AcO3", "space_group": "Pm-3m", "property": "electric field gradients and quadrupole couplings", "method": {"name": "r²SCAN", "program": "dft", "known_error": "In our tests on 74 crystals, 83 quadrupole couplings of various elements lay typically 10% from the measured ones, and within 25% four times in five, though small ones can be far off."}, "notes": ["The gradients are for atoms at rest. Vzz is the tensor's principal value of largest size. A coupling is the size of eQVzz/h, for the isotope's tabulated quadrupole moment Q (Stone, IAEA, INDC(NDS)-0833, 2021).", "The values leave out spin–orbit coupling.", "The remaining notes are on the crystal's structure and ground state.", "With spin–orbit coupling a gap in r²SCAN is usually too narrow, so it needn't be nearer the real one than the gap without."], "structure": {"cell": {"a": 4.994}, "sites": [["Na", "3c", 0, 0.5, 0.5], ["Ac", "1a", 0, 0, 0], ["O", "3d", 0.5, 0, 0]], "relaxed_in": "r²SCAN", "starting_structure": "a calculated one from the Alexandria database"}, "values": {"sites": {"Na": {"Vzz_1e21_V_per_m2": 3.16, "asymmetry": 0.0, "Vzz_axis": "along ⟨100⟩", "isotope": "23Na", "quadrupole_coupling_size_MHz": 7.95, "highest_NQR_line_MHz": 3.97}, "Ac": {"Vzz_1e21_V_per_m2": 0.0}, "O": {"Vzz_1e21_V_per_m2": -6.07, "asymmetry": 0.0, "isotope": "17O", "quadrupole_coupling_size_MHz": 3.76, "highest_NQR_line_MHz": 1.13}}}, "ground_state": {"method": "r²SCAN", "program": "dft", "energy_above_hull_meV_per_atom": 41, "magnetic_order": "none"}, "notes_on_the_results": {"notes": ["Among the atoms of Na, Vzz lies along 3 different directions.", "The remaining notes are on the crystal's structure and ground state.", "At its size, the gap in r²SCAN is typically 20 to 40% too narrow, by our tests, and can be under half the real one."]}, "run_times": {"this_property": ["r²SCAN single point with electric field gradients (7 atoms, 500 k-points): 7 s on 4 vCPUs (Intel Xeon)."]}}